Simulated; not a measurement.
{"formula": "W4Mo", "space_group": "I4/m", "property": "optical response and colour of a metal", "method": {"name": "r²SCAN", "program": "dft", "known_error": "In our tests on 21 metals, its reflectance near 633 nm missed the measured one by 4 percentage points in the median, but by 19 to 28 in copper, TiN and AuAl₂, and in an earlier test by 38 in VN."}, "notes": ["The spectrum is that of independent particles, without local fields or spin–orbit coupling. The free electrons' damping isn't calculated, but taken as 0.1 eV. The transitions between bands are smeared by 0.1 eV, and their lifetimes, which would smooth peaks and dips, are left out.", "A reflectance is a flat surface's at normal incidence, and the colour is that of its mirror reflection in daylight. They and ε are means over polarisations. The film is free-standing and has that mean ε, and the sunlight is AM1.5G. The sphere is far smaller than the wavelength, and a value for a range is a mean over photon energy.", "The lowest plasmon is taken as the first energy at which ε₁ rises through zero with an ε₂ under 2, or under 5 if that zero is sharp. The strongest peak of energy loss can lie far higher. Over 8 eV ε₁ often grazes zero, so the plasmon can be many eV wide, and another zero could have counted. Its energy hasn't been tested against measurement."], "structure": {"cell": {"a": 7.078, "c": 3.165}, "sites": [["W", "8h", 0.2002, 0.4003, 0], ["Mo", "2a", 0, 0, 0]], "relaxed_in": "r²SCAN", "starting_structure": "a calculated one from the Alexandria database"}, "values": {"unscreened_plasma_energy_of_free_electrons_eV": 7.34, "polarisation_of_plasmon_and_onset": "none, as they are those of the mean ε", "lowest_plasmon_eV": 10.47, "interband_onset_eV": null, "reflectance_percent": {"450 nm": 52, "550 nm": 57, "633 nm": 55, "650 nm": 55}, "permittivity_at_633_nm": {"ε1": 6.3, "ε2": 27}, "interband_ε2": {"0.5 eV": 19, "0.75 eV": 26, "1 eV": 21, "1.25 eV": 17, "1.5 eV": 19, "2 eV": 27, "3 eV": 22, "5 eV": 23}, "colour_CIELAB": {"L*": 80, "a*": -2, "b*": 3, "C*": 3}, "sunlight_absorbed_by_an_opaque_piece_percent": 38, "daylight_through_a_10_nm_film_percent": 16, "width_of_hyperbolic_range_eV": 0.0, "absorption_of_a_small_sphere_in_water_um2_per_um3": {"400 to 700 nm": 10, "700 to 1350 nm": 5.4}, "mean_interband_ε2_from_800_to_2500_nm": 21}, "ground_state": {"method": "r²SCAN", "program": "dft", "energy_above_hull_meV_per_atom": 3, "magnetic_order": "none"}, "notes_on_the_results": {"notes": ["The mean ε₁ first rises through zero at 1.47 eV, but with an ε₂ of 20 that is too damped to count as a plasmon. The lowest zero that is sharp, or has little loss, is the plasmon at 10.47 eV.", "Up to 8 eV, the mean ε₂ of the transitions between bands has local peaks of 27 at 2.1 eV and 27 at 5.4 eV. It is already over 1 at 0.3 eV, the lowest energy that is looked at, so no onset is given. A clear window, in which it stays under 1 just above the plasmon, is looked for only where the plasmon lies under 5 eV.", "The absorption of a small sphere of it in water has no strong, clear peak between 0.5 and 5 eV, but rises to 22 μm² per μm³ by 5 eV. The sphere's plasmon needs ε₁ near −3.5 and a small ε₂.", "From 5.17 eV to 5.23 eV, ε₁ is negative for one polarisation and positive for another. But to count as hyperbolic it has to be larger in size than ε₂ in both, and no such range is 0.05 eV wide. Within that stretch it comes nearest at 5.21 eV, where ε is 0.52 + 26i across c and −0.45 + 24i along c."]}, "run_times": {"this_property": ["r²SCAN single point with independent-particle optics (5 atoms, 1,029 k-points, 50 empty bands, k·p interpolation between the k-points): 5.1 min on 4 vCPUs (AMD EPYC)."]}}